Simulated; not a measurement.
{"formula": "Rb2Hg2IrO6", "space_group": "P-1", "property": "magnetic ground state among collinear orders", "method": {"name": "r²SCAN", "program": "dft", "known_error": "On insulators without a U in our tests, it told rightly whether a magnet has a net moment or is an antiferromagnet in 124 of 135, missed measured ordered moments by 0.4 μB on average, and gave an order to 9 of 22 that really have none. Its competing phases and elements may have used any of our builds. Put on one zero, their energies agreed within 0.13 meV per atom in nine of ten, but about one magnetic run in fifty ended in another state."}, "notes": ["The moments are spins alone, and a site's is that within a sphere whose radius is about 0.4 of its atom's shortest bond. That holds only a third to three quarters of a 4d or 5d ion's spin.", "A label such as O2 counts that element's sites, in the structure's order.", "The values with spin–orbit coupling rest on a further run, with no atom moved and the spins started along c. All the others leave it out.", "The magnetic orders were compared without spin–orbit coupling, which is strong on Ir, and can change which is lowest."], "caution": "Some of these results are doubtful; see the notes after them.", "structure": {"cell": {"a": 5.746, "b": 6.12, "c": 6.736, "alpha": 103.02, "beta": 101.38, "gamma": 114.97}, "sites": [["Rb", "2i", 0.1546, 0.7962, 0.4842], ["Hg", "2i", 0.3667, 0.7033, 0.0013], ["Ir", "1a", 0, 0, 0], ["O", "2i", 0.0069, 0.6839, 0.853], ["O", "2i", 0.2357, 0.1978, 0.8531], ["O", "2i", 0.3068, 0.0962, 0.2304]], "relaxed_in": "r²SCAN", "starting_structure": "a calculated one from the Alexandria database"}, "values": {"magnetic_order": "antiferromagnetic", "kind_of_order_is_decided_in_this_method": true, "net_moment_μB_per_formula_unit": 0.0, "site_moments_μB": {"Ir": [0.95, -0.95], "O2": [0.05, -0.05], "O1": [0.08, -0.08], "O3": [0.42, -0.42]}, "with_spin_orbit": {"sizes_of_spin_moments_μB": {"Ir": 0.89, "O": {"from": 0.04, "to": 0.4}}}, "without_it_on_the_same_k_points": {"sizes_of_spin_moments_μB": {"Ir": 0.95, "O": {"from": 0.05, "to": 0.42}}}, "list_of_orders": [{"order": "spins opposed in all of the Ir–Ir pairs at 5.82 Å and none at 6.72 Å", "energy_meV_per_magnetic_atom": -140}, {"order": "spins opposed in all of the Ir–Ir pairs at 5.82 Å and all at 6.72 Å", "energy_meV_per_magnetic_atom": -140}, {"order": "the ground state's order (spins opposed in half of the Ir–Ir pairs at 5.82 Å and none at 6.72 Å)", "energy_meV_per_magnetic_atom": -86}, {"order": "parallel spins (0.4 μB on Ir)", "energy_meV_per_magnetic_atom": 0}]}, "ground_state": {"method": "r²SCAN", "program": "dft", "energy_above_hull_meV_per_atom": 37}, "notes_on_the_results": {"notes": ["By their coarse meshes of k-points, the list's energies can be several meV off.", "The crystal's relaxation began in space group C2/m with 11 atoms in the primitive cell, and didn't keep that symmetry.", "Spins are opposed in all of the Ir–Ir pairs at 5.75 Å and in none at 6.12 Å. The spins form alternating (100) layers, 4.9 Å apart.", "This is the lowest state found from 14 collinear starts. The list's distances and energies, per Ir, are from rougher runs with fewer k-points, on one structure from earlier in the search, far from the final one. With the two compared states relaxed and with the full k-points, this state lies 524 meV per Ir below parallel spins. The order that is lowest in the list was relaxed too, and ended clearly higher. The list leaves out further states, from +0.4 up. In the list, the states at −86 and 0 are metals.", "This order ends lower than in the list, after a relaxation that strains the crystal by up to 6.5% and shifts atoms by up to 0.47 Å.", "Without a U, the gap in r²SCAN of a compound with moments on an open d shell can be several times too narrow."]}}